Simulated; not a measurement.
{"fragment": "SiCl", "formula": "SiCl", "face": "Mo(111)", "about": "Part of a network of reactions for the thermal atomic layer deposition of Mo on itself. The slab was cut from the crystal at rev-vdW-DF2's lattice (a = 3.149 Å), and is 9.7 Å thick, with its lowest 50% of atoms held. In rev-vdW-DF2 its surface energy is 8% above that of the lowest face that was tried, (110). In rev-vdW-DF2's tests of this slab with Cl, CO and an adatom, a finer k-mesh than the energies' moved an energy of adsorption by up to 0.03 eV (1.5%), a wider cell (where the site was the same) by 0.010 eV (0.6%), and more held layers by 0.06 eV (3.7%), where the percentages are of those energies' mean size.", "method": "Plane-wave PAW DFT. rev-vdW-DF2 made the structures and vibrations, from starts that learned potentials proposed, and r²SCAN+rVV10, optB88-vdW and RPBE are single points on those structures. optB88-vdW is close kin to rev-vdW-DF2, so their agreement shows little, and RPBE has no dispersion, so it binds large fragments too weakly. A star marks what is adsorbed. Each fragment is alone in its cell on a clean face, where a film that grows is crowded and rough. Energies are electronic, with no zero-point energy unless they say so. The slab is Mo84, with its lowest 42 atoms held, in a cell of 1.20 nm² by 25 Å, with a dipole correction. Its k-mesh is 2×2 shifted for structures and 3×3 shifted for energies, which are extrapolated from a Gaussian smearing of 0.2 eV. Each energy had a search for lower electronic states. rev-vdW-DF2's also tested for a magnet, and the other methods have spin only where it found one. Free molecules and solids were relaxed in rev-vdW-DF2 too, in cells and meshes of their own, and each method has one cutoff for them and the slab. Atoms count as bonded within 1.22 times the sum of their covalent radii plus 0.1 Å, and hollows of different stacking aren't told apart. Wavenumbers are with the slab held still, so by the reduced mass the stretch of a bond to one of its atoms is too low, by up to about half where that atom is much the lighter.", "search": "The learned potential PET-MAD relaxed 40 starts, which were made by docking it at random sites. It then tried 16 changes to the lowest. Another learned potential relaxed 48 more starts. DFT relaxed 1 of the proposed structures.", "known_errors": ["Against 9 binding energies of H, O and small molecules on Ru, Rh and Ir, derived from measurements, the mean absolute error was 0.33 eV (29% of the mean size) in rev-vdW-DF2, 0.49 (43%) in r²SCAN+rVV10, 0.33 (29%) in optB88-vdW and 0.29 (25%) in RPBE. In rev-vdW-DF2, all of them were too strong. RPBE's error is mostly that of NH₃ and two alkanes, which it binds too weakly or not at all. In rev-vdW-DF2, 7 differences between them of over 0.2 eV (0.61 on average) were 25% off, and 100% had the right sign. So rev-vdW-DF2 missed our pass mark (0.2 eV and 25%, with differences under 50% off and 85% right in sign). Trends between faces are barely tested. No measured case had a halogen, a precursor or a large ligand, or was on Mo or a compound.", "A random 75 early fragments were searched again, about three times as hard and from another seed. In rev-vdW-DF2 that found a state over 0.1 eV lower (3% of a mean formation energy) in 6 of them, by at most 0.8 eV. The larger ones among them had had about 50 to 65 starts on PET-MAD, where later ones have 112."], "first_starts_that_became_something_else_on_PET-MAD": {"Cl* + Si*": 39}, "formation_energy_eV": {"reaction": "SiH4(g) + HCl(g) → SiCl* + 2.5 H2(g)", "rev-vdW-DF2": -2.71, "r²SCAN+rVV10": -2.91, "optB88-vdW": -2.59, "RPBE": -2.29, "range": "0.62 eV, 24% of their mean size (0.32 eV without RPBE)", "signs": "agree"}, "in_rev-vdW-DF2": {"bonded": "Si to 7 Mo", "bonds_to_the_slab_Å": {"Si1–Mo(s)": [2.56, 2.71, 2.72, 2.73, 2.96, 2.97, 2.98]}, "own_bonds_Å": {"Si1–Cl2": 2.15}, "bader_charge_e": -0.56, "bader_charges_e": {"Si1": 0.17, "Cl2": -0.73}, "work_function_eV": {"clean": 4.27, "with_it": 4.71}, "d_band_centre_of_the_bonded_atoms_when_clean_eV": -0.17, "largest_move_of_a_slab_atom_Å": 0.23, "wavenumbers_cm-1": "30 35 149 152 166 455", "structure_Å": "Si1 0.00 0.00 0.89; Cl2 -0.05 0.03 3.03; Mo(s) 0.00 0.00 -1.67; Mo(s) -2.49 0.49 -0.67; Mo(s) 0.82 -2.39 -0.67; Mo(s) 1.66 1.91 -0.67; Mo(s) -0.85 2.44 0.02; Mo(s) 2.52 -0.48 0.03; Mo(s) -1.70 -1.94 0.03"}, "run_times": ["a search for a fragment's poses with the learned potential PET-MAD (86 atoms): 176 s on 16 vCPUs (AMD EPYC).", "relaxations with a learned potential, and not DFT (86 atoms): 8 s on one shared H100.", "rev-vdW-DF2 relaxation of a slab, 2 runs (84 to 86 atoms): 71 to 111 s each on 16 vCPUs (AMD EPYC, Intel Xeon).", "rev-vdW-DF2 single point on a slab, with a search for lower electronic states, 3 runs (84 to 86 atoms): 55 to 929 s each on 16 vCPUs (AMD EPYC, Intel Xeon).", "r²SCAN+rVV10 single point on a slab, with a search for lower electronic states, 2 runs (84 to 86 atoms): 183 to 225 s each on 16 vCPUs (AMD EPYC).", "optB88-vdW single point on a slab, with a search for lower electronic states, 2 runs (84 to 86 atoms): 78 to 81 s each on 16 vCPUs (AMD EPYC, Intel Xeon).", "RPBE single point on a slab, with a search for lower electronic states, 2 runs (84 to 86 atoms): 61 to 168 s each on 16 vCPUs (AMD EPYC, Intel Xeon).", "rev-vdW-DF2 force constants of an adsorbate by finite differences in the DFT code (86 atoms): 237 s on 16 vCPUs (AMD EPYC)."]}